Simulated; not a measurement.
{"formula": "HgSnSe", "space_group": "P3m1", "property": "Seebeck coefficient against doping and temperature", "of": {"carriers": "electrons"}, "method": {"name": "Boltzmann equation at a constant relaxation time, on r²SCAN's bands with spin–orbit coupling and without rVV10", "program": "The DFT code and BoltzTraP2 26.3.1", "known_error": "In our tests on six undoped semimetals at 300 K, it had the wrong sign in four, and missed the measured coefficients by 9 to 177 μV/K. In later tests with the DFT code on ScAs and WSi₂, whose bands overlap by over 1 eV, it had the right signs, and missed their small coefficients by up to 7 μV/K. Our only test on a doped crystal whose bands overlap by over 0.1 eV in r²SCAN was Cu₃SbSe₄, which is really a semiconductor, and there it missed measured coefficients by up to 340 μV/K."}, "notes": ["BoltzTraP2 interpolated the bands from 558 k-points that symmetry leaves distinct, and misses further points near the edges by about 5 meV.", "Each mass is that of one parabolic band with as many electrons and the same conductivity or Seebeck coefficient. Those are of the electrons alone, and count the undoped crystal's own among them.", "The values without an axis are for grains of all orientations side by side.", "While one sign of carrier conducts, the coefficient depends on how the relaxation time changes with energy, and not on its length. The second set of values has scattering in proportion to the density of states, which in doped crystals missed measurements by more, nearly always falling short, and sometimes had the wrong sign. Among undoped semimetals it had the measured sign in CoSi, NbP, NbAs, TaAs and ScAs, but on r²SCAN's bands not in Fe₂VAl.", "Doping only moves the Fermi level in the static crystal's bands, which is crude at 10²¹ per cm³. Phonon drag and polarons are left out, and whether the crystal can be so doped or so heated isn't calculated."], "caution": "Some of these results are doubtful; see the notes after them.", "values": {"net_doping_per_cm3": [1e+18, 1e+19, 1e+20, 1e+21], "seebeck_coefficient_microvolt_per_K": {"300 K": [-14, -15, -20, -32], "600 K": [-25, -26, -34, -58], "900 K": [-33, -34, -42, -75]}, "seebeck_coefficient_with_scattering_by_density_of_states_microvolt_per_K": {"300 K": [-10, -10, -7, -28], "600 K": [-7, -8, -14, -36], "900 K": [-2, -3, -9, -37]}, "seebeck_coefficient_by_axis_microvolt_per_K": {"a": {"300 K": [1, 1, -5, -30], "600 K": [3, 2, -7, -53], "900 K": [1, 0, -9, -66]}, "c": {"300 K": [-37, -38, -41, -33], "600 K": [-68, -68, -71, -62], "900 K": [-86, -86, -89, -84]}}, "conductivity_over_relaxation_time_1e18_per_ohm_m_s": {"300 K": [55, 56, 58, 110], "600 K": [63, 63, 66, 120], "900 K": [74, 74, 76, 120]}, "conductivity_over_relaxation_time_by_axis_1e18_per_ohm_m_s": {"a": {"300 K": [50, 50, 50, 81], "600 K": [57, 57, 57, 85], "900 K": [67, 67, 67, 91]}, "c": {"300 K": [66, 67, 74, 180], "600 K": [75, 76, 83, 180], "900 K": [88, 88, 94, 180]}}, "undoped_seebeck_coefficient_microvolt_per_K": {"300 K": -14, "600 K": -25, "900 K": -33}, "undoped_seebeck_coefficient_with_scattering_by_density_of_states_microvolt_per_K": {"300 K": -10, "600 K": -7, "900 K": -2}, "undoped_seebeck_coefficient_by_axis_microvolt_per_K": {"a": {"300 K": 2, "600 K": 3, "900 K": 1}, "c": {"300 K": -37, "600 K": -68, "900 K": -86}}, "undoped_conductivity_over_relaxation_time_1e18_per_ohm_m_s": {"300 K": 55, "600 K": 63, "900 K": 74}, "undoped_conductivity_over_relaxation_time_by_axis_1e18_per_ohm_m_s": {"a": {"300 K": 50, "600 K": 57, "900 K": 67}, "c": {"300 K": 66, "600 K": 75, "900 K": 87}}, "undoped_carriers_of_each_sign_per_cm3": {"300 K": 2.5e+20, "600 K": 3e+20, "900 K": 3.7e+20}, "fermi_level_above_the_conduction_band_bottom_eV": {"300 K": [0.16, 0.16, 0.18, 0.34], "600 K": [0.16, 0.16, 0.18, 0.34], "900 K": [0.16, 0.16, 0.17, 0.33]}, "conductivity_mass_in_electron_masses": {"300 K": [0.22, 0.22, 0.22, 0.26], "600 K": [0.23, 0.23, 0.23, 0.26], "900 K": [0.24, 0.24, 0.25, 0.27]}, "seebeck_mass_in_electron_masses": {"300 K": [0.94, 0.94, 0.98, 1.2], "600 K": [1.0, 1.0, 1.1, 1.2], "900 K": [1.1, 1.1, 1.1, 1.2]}, "highest_power_factor_over_relaxation_time_1e10_W_per_m_K2_s": {"300 K": 11, "600 K": 39, "900 K": 68}, "doping_at_that_power_factor_per_cm3": {"300 K": 1e+21, "600 K": 1e+21, "900 K": 1e+21}, "seebeck_coefficient_at_that_power_factor_microvolt_per_K": {"300 K": -32, "600 K": -58, "900 K": -75}, "overlap_of_these_bands_eV": 0.34}, "structure": {"cell": {"a": 4.23, "c": 5.324}, "sites": [["Hg", "1a", 0, 0, 0], ["Sn", "1b", "1/3", "2/3", 0.3514], ["Se", "1c", "2/3", "1/3", 0.6195]], "relaxed_in": "r²SCAN+rVV10", "starting_structure": "a calculated one from the Alexandria database"}, "ground_state": {"method": "r²SCAN+rVV10", "program": "dft", "energy_above_hull_meV_per_atom": 82, "magnetic_order": "none"}, "notes_on_the_results": {"notes": ["The undoped crystal's own electrons and holes change the coefficient by 10 μV/K or more up to 10²⁰ per cm³ at 300 K, up to 10²¹ at 600 K and up to 10²¹ at 900 K, and the second set's often at heavier doping and lower temperature too. Those values hang on the overlap, and on giving electrons and holes the same relaxation time. r²SCAN can close a real gap. HSE06 gives these bands no gap.", "The bands have an overlap of 0.34 eV, against an overlap of 0.19 eV without spin–orbit coupling. A narrow gap or an overlap can change much with the method, and these results with it.", "Within 0.3 eV of their bottom, the conduction bands have minima at M (3 valleys) and at K (2 valleys, in one spin–orbit branch, 0.03 eV higher). Valleys with a barrier of under 15 meV between them count as one. Where the coupling parts the spins, a valley that is named for a point may lie beside it.", "If the real crystal has a gap, even HSE06 may leave it too narrow or closed, since the structure was relaxed without one, which can move the bonds that set it.", "The undoped values hang on the overlap, and the coefficient above all on the assumption that electrons and holes have the same relaxation time.", "The highest power factor is sought among the dopings of 10¹⁷ to 10²¹ per cm³ that give the coefficient the carriers' own sign, and leave the Fermi level within 0.5 eV of the overlap. At 300, 600 and 900 K it is still rising at one of those limits. At 300, 600 and 900 K its coefficient is under 100 μV/K in size, so the carriers' own conduction of heat would leave a poor thermoelectric.", "The remaining notes are on the crystal's structure and ground state.", "Another structure of this formula, one from Alexandria in space group Cmme, lies 39 meV per atom below the crystal.", "The ground state's bands, in r²SCAN+rVV10, touch or overlap only slightly, and that functional can close a real gap.", "Spin–orbit coupling takes the ground state's density of states at the Fermi level from 0.13 to 0.15 per eV per atom."]}, "run_times": {"this_property": ["r²SCAN single point, 2 runs (3 atoms): 5 s (144 k-points) and 23 s (3,159 k-points) on 4 vCPUs (AMD EPYC).", "r²SCAN single point with band energies, 4 runs (3 atoms, 486 k-points): from 8 s (bands at 35 k-points) to 30 s (bands at 887 k-points) on 4 vCPUs (AMD EPYC), summing to 63 s.", "r²SCAN+SOC single point with band energies, 3 runs (3 atoms, 800 k-points): from 11 s (bands at 60 k-points) to 19 s (bands at 259 k-points) on 16 vCPUs (AMD EPYC), summing to 49 s.", "BoltzTraP2, band interpolation and Boltzmann transport (3 atoms, 8 bands, 558 irreducible k-points): 9 s on 4 vCPUs (AMD EPYC).", "BoltzTraP2, band interpolation and search for valleys (3 atoms, 8 bands, 558 irreducible k-points): 7 s on 4 vCPUs (AMD EPYC).", "Together these used 20 vCPU-minutes."]}}